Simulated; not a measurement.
{"formula": "DyAu3Al7", "space_group": "R-3c", "property": "surface energy and work function", "of": {"face": "(0 1 -1 2)", "terminations": ["Au, with Al at 0.55 Å and Dy at 1.02 Å beneath it as cut", "Al, with Al at 1.25 Å and AuAl at 1.37 Å beneath it as cut"]}, "method": {"name": "r²SCAN on a slab", "program": "our DFT code", "known_error": "In our r²SCAN tests, work functions were 0.2 eV too low on average and up to 0.7 (37 faces of 16 crystals), and five elements' mean surface energies within 21% of measurement; compounds' are untested."}, "notes": ["The surface stress is rough: in our test on one face of a metal, it went from 0.8 to 1.9 N/m with the mesh and the thickness.", "The cut breaks 11.9 Al–Al (2.79 to 2.88 Å), 11.9 Au–Al (2.57 to 2.65 Å), 11.9 Dy–Al (3.29 to 3.36 Å) and 3.0 Dy–Au (3.23 Å) bonds per nm², for the two new faces together.", "The slab's two sides differ, so its energy and stress are their means, and any pair of numbers is in the order of the terminations.", "The slab is bare and stoichiometric. A learned potential (PET-OMat) chose its cut and starting positions, from which r²SCAN relaxed it, with its middle held. A reconstruction may have been missed, and no other thickness was tried.", "The values leave out spin–orbit coupling.", "The remaining notes are on the crystal's structure and ground state.", "Dy is calculated as trivalent, with its 4f electrons held in the core, so their moment and levels are left out. Its PAW file is pslibrary's, regenerated with an added f projector that was set by agreement with VASP.", "The ground state's values with spin–orbit coupling are our DFT code's without it, plus the changes that VASP finds in r²SCAN, since our DFT code can't add it with our PAW files that hold 4f electrons in the core."], "values": {"mean_surface_energy_J_per_m2": 1.39, "work_function_eV": [4.15, 3.99], "mean_tensile_surface_stress_averaged_over_directions_N_per_m": 1.2, "outer_atoms_move_out_from_slab_middle_A": [{"Au": -0.22}, {"Al": -0.2}]}, "structure": {"cell": {"a": 8.048, "c": 20.946}, "sites": [["Dy", "6b", 0, 0, 0], ["Au", "18e", 0.3251, 0, 0.25], ["Al", "6a", 0, 0, 0.25], ["Al", "36f", 0.01, 0.205, 0.1371]], "relaxed_in": "r²SCAN", "starting_structure": "a measured one from the Crystallography Open Database", "slab": {"atoms": 44, "thickness_A": 11.6, "surface_cell": {"a": 8.05, "b": 8.39, "gamma": 90.0}}}, "ground_state": {"method": "r²SCAN", "program": "our DFT code", "energy_above_hull_meV_per_atom": 0, "magnetic_order_without_4f_moments": "none"}, "notes_on_the_results": {"notes": ["Another cut of this face gives 1.46 J/m², as the mean of its two sides."]}, "run_times": {"this_property": ["The learned potential PET-OMat, first guess at the structure, which DFT may not use (22 atoms): 11 s on 4 vCPUs (AMD EPYC).", "The learned potential PET-OMat, screening and relaxations of candidate slabs, 4 runs (at most 112 atoms): from 1.7 min (1 face) to 4.5 min (14 faces) on 16 vCPUs, summing to 10 min.", "Our DFT code, r²SCAN relaxation in a fixed cell, 6 runs (cell with vacuum): from 64 s (44 atoms, 25 k-points, 9 steps) to 8.2 min (88 atoms, 15 k-points, 8 steps) on 16 vCPUs, summing to 17 min.", "Our DFT code, r²SCAN single point, 11 runs: from 30 s (44 atoms, 49 k-points, cell with vacuum) to 4.9 min (88 atoms, 28 k-points, cell with vacuum) on 16 vCPUs, summing to 23 min.", "Together these used 13 vCPU-hours.", "These runs were for 6 cuts of its faces together."]}}